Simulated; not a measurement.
{"formula": "CaAsSe3", "space_group": "P1", "property": "Bader charges", "method": {"name": "r²SCAN+rVV10, with Bader's analysis of the density", "program": "our DFT code", "known_error": "In our tests on over 100 crystals, our DFT code's and VASP's mean charges of an element differed by 0.01 e in the median, and by about 0.3 e at most, in perchlorates, where our DFT code's match a calculation with all the electrons."}, "notes": ["Sites are numbered by element in the order of the structure's list, and are given only where an element's atoms differ by 0.05 e or more.", "A Bader charge is not an oxidation state: in a salt it's usually smaller, and in an alloy it also counts how the atoms share the space.", "Our own script averages the atoms' charges, and gives any maximum of the density on a bond between two like atoms of a non-metal or metalloid to those atoms.", "The remaining notes are on the crystal's structure and ground state.", "The gap in r²SCAN+rVV10 is typically 20 to 30% too narrow, by our tests."], "values": {"mean_charges_e": {"Ca": 1.51, "As": 0.49, "Se": -0.67}, "charges_of_unlike_sites_e": {"As1": 0.45, "As2": 0.54, "Se1": -0.8, "Se2": -0.68, "Se3": -0.64, "Se4": -0.56, "Se5": -0.52, "Se6": -0.81}, "mean_basin_volumes_Å3": {"Ca": 14.9, "As": 21.7, "Se": 31.6}}, "structure": {"cell": {"a": 5.851, "b": 5.846, "c": 8.294, "alpha": 104.53, "beta": 100.52, "gamma": 99.74}, "sites": [["Ca", "1a", 0, 0, 0], ["Ca", "1a", 0.492, 0.8802, 0.5291], ["As", "1a", 0.4152, 0.4312, 0.9728], ["As", "1a", 0.9693, 0.3947, 0.5522], ["Se", "1a", 0.0335, 0.0254, 0.6094], ["Se", "1a", 0.1648, 0.419, 0.3241], ["Se", "1a", 0.2906, 0.6885, 0.7977], ["Se", "1a", 0.4475, 0.0943, 0.2579], ["Se", "1a", 0.6892, 0.764, 0.1943], ["Se", "1a", 0.7126, 0.2936, 0.8449]], "relaxed_in": "r²SCAN+rVV10", "starting_structure": "a calculated one from the Open Quantum Materials Database"}, "ground_state": {"method": "r²SCAN+rVV10", "program": "our DFT code", "energy_above_hull_meV_per_atom": 107, "magnetic_order": "none"}, "notes_on_the_results": {"notes": ["The remaining notes are on the crystal's structure and ground state.", "Another structure of this formula, one built by analogy with a form of CaPSe₃, in space group P2_1/c, lies 37 meV per atom below the crystal."]}, "run_times": {"this_property": ["Our DFT code, r²SCAN+rVV10 single point with Bader charges (10 atoms, 160 k-points): 24 s on 16 vCPUs (AMD EPYC)."]}}